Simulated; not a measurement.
{"formula": "Cs2(H3PO4)(SeO4)", "space_group": "P2_1/c", "property": "relaxed structure and formation energy", "method": {"name": "r²SCAN", "program": "dft", "known_error": "On oxides and halides in our tests, it missed measured formation enthalpies by 0.07 eV per atom and volumes by 1% on average. Its competing phases and elements may have used any of our builds. Put on one zero, their energies agreed within 0.13 meV per atom in nine of ten, but about one magnetic run in fifty ended in another state."}, "notes": ["A learned potential took the relaxation's first steps, and DFT finished it. No distortion of lower symmetry was looked for, except any that an order of spins or orbitals brings, so the crystal may be unstable against one.", "The hull is built from a list of measured and predicted phases of these elements, in the same method. Most of those were relaxed by a learned potential and then loosely by DFT, which in a few left the potential's cell as it was.", "The formation energy leaves out zero-point energy, which matters with so much hydrogen.", "A label such as Cs1 counts that element's sites, in the structure's order.", "Our list of phases has no other structure of this formula, so none was compared.", "The gap in r²SCAN is typically 20 to 30% too narrow, by our tests."], "structure": {"cell": {"a": 12.243, "b": 7.906, "c": 10.163, "beta": 90.7}, "sites": [["Cs", "4e", 0.0567, 0.1581, 0.3288], ["Cs", "4e", 0.4446, 0.6574, 0.6778], ["H", "4e", 0.1899, 0.0531, 0.0681], ["H", "4e", 0.2354, 0.5098, 0.2678], ["H", "4e", 0.298, 0.626, 0.928], ["P", "4e", 0.1751, 0.6675, 0.4346], ["Se", "4e", 0.3192, 0.1592, 0.5633], ["O", "4e", 0.0863, 0.7058, 0.9244], ["O", "4e", 0.1705, 0.5719, 0.5702], ["O", "4e", 0.1685, 0.5266, 0.3263], ["O", "4e", 0.1996, 0.2471, 0.0804], ["O", "4e", 0.2928, 0.7444, 0.4236], ["O", "4e", 0.3206, 0.061, 0.4193], ["O", "4e", 0.3336, 0.0159, 0.6815], ["O", "4e", 0.4191, 0.2043, 0.0721]], "relaxed_in": "r²SCAN", "before_relaxation": {"source": "a calculated one from the Materials Project", "space_group": "P2_1/c", "cell": {"a": 12.483, "b": 8.031, "c": 10.365, "beta": 90.82}, "sites": [["Cs", "4e", 0.054, 0.1649, 0.335], ["Cs", "4e", 0.4384, 0.6616, 0.6746], ["H", "4e", 0.1893, 0.0503, 0.0623], ["H", "4e", 0.2424, 0.5052, 0.2658], ["H", "4e", 0.2976, 0.6232, 0.93], ["P", "4e", 0.1748, 0.6679, 0.4259], ["Se", "4e", 0.3236, 0.1663, 0.5679], ["O", "4e", 0.0853, 0.709, 0.9119], ["O", "4e", 0.167, 0.5734, 0.5599], ["O", "4e", 0.1725, 0.5295, 0.3179], ["O", "4e", 0.2042, 0.2387, 0.0826], ["O", "4e", 0.2905, 0.748, 0.421], ["O", "4e", 0.3239, 0.0603, 0.4275], ["O", "4e", 0.34, 0.0291, 0.6905], ["O", "4e", 0.4231, 0.1969, 0.0725]]}}, "values": {"formation_energy_eV_per_atom": -1.612, "energy_above_hull_meV_per_atom": 0, "cohesive_energy_eV_per_atom": 4.08, "band_gap_eV": 5.24, "gap_is_direct": true, "least_direct_gap_eV": 5.24, "density_g_per_cm3": 3.42, "volume_Å3_per_atom": 16.4, "magnetic_order": "none", "dimensions_of_bonding": 3, "is_polar": false, "nearest_neighbours_Å": {"H–O": 1.02, "P–O": 1.48, "Se–O": 1.63, "Cs–O": 3.06}, "neighbours": {"Cs1 and Cs2": "10 O at 3.06 to 3.78 Å [more O from 4.31 Å]", "H1, H2 and H3": "1 O at 1.02 to 1.03 Å, facing 1 O at 1.51 to 1.54 Å (O–H···O 169 to 180°)", "P": "4 O (1 at 1.48 and 3 at 1.57 Å)", "Se": "4 O (1 at 1.63, 1 at 1.65 and 2 at 1.66 Å) [SeO₄ tetrahedron]", "O1": "1 P at 1.48 Å and 3 Cs (1 at 3.06, 1 at 3.10 and 1 at 3.28 Å)", "O2": "1 H at 1.02 Å, 1 P at 1.57 Å and 3 Cs (1 at 3.50, 1 at 3.58 and 1 at 3.66 Å)", "O3 and O5": "1 H at 1.03 Å, 1 P at 1.57 Å and 2 Cs at 3.22 to 3.33 Å", "O4 and O7": "1 H at 1.51 to 1.54 Å (bonded to another atom), 1 Se at 1.65 to 1.66 Å and 2 Cs at 3.14 to 3.25 Å", "O6": "1 H at 1.51 Å (bonded to another atom), 1 Se at 1.66 Å and 3 Cs (1 at 3.38, 1 at 3.44 and 1 at 3.78 Å)", "O8": "1 Se at 1.63 Å and 3 Cs (1 at 3.07, 1 at 3.08 and 1 at 3.22 Å)"}, "shortest_distances_of_other_pairs_Å": {"Cs–P": 3.88, "Cs–Se": 3.89}, "lowest_mixture_of_other_formulas": [{"formula": "Cs(H3PO4)(H2PO4)", "space_group": "P2_1/c", "share_of_atoms": 0.533, "formation_energy_eV_per_atom": -1.805, "structure_is_from": "the Materials Project"}, {"formula": "Cs3(HSeO4)(SeO4)", "space_group": "P2_1/m", "share_of_atoms": 0.467, "formation_energy_eV_per_atom": -1.389, "structure_is_from": "the Materials Project"}], "energy_above_that_mixture_meV_per_atom": -2}, "notes_on_the_results": {"notes": ["The formation energy is relative to bcc Cs, H₂ molecules, black P (measured enthalpies usually start from red P or else from white P, which lies higher), trigonal Se and O₂ molecules.", "The relaxed crystal is itself among the listed phases, one from the Materials Project, and the Materials Project or the COD lists a sample in its space group.", "No moments survive from a start with parallel spins.", "The band gap is direct, at Γ. The valence bands are as high at a point near k = (0.47, 0.25, 0.26), to within 0.01 eV. Here k is in the reciprocal axes of the conventional cell."]}, "run_times": {"relaxation_and_ground_state": ["The learned potential PET-MAD, first guess at the structure, which DFT may not use (60 atoms): 35 s on 4 vCPUs (AMD EPYC).", "r²SCAN single point, 2 runs (60 atoms): 20 s (12 k-points, spin-polarised) and 23 s (48 k-points) on 16 vCPUs (AMD EPYC).", "r²SCAN relaxation (60 atoms, 12 k-points, 8 steps): 31 s on 16 vCPUs (AMD EPYC).", "r²SCAN single point with band energies, 2 runs (60 atoms, 12 k-points): 21 s (bands at 22 k-points) and 44 s (bands at 52 k-points) on 16 vCPUs (AMD EPYC).", "Together these used 39 vCPU-minutes."]}}